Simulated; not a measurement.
{"formula": "La5C2Cl9", "space_group": "P-1", "property": "Bader charges", "method": {"name": "r²SCAN, with Bader's analysis of the density", "program": "our DFT code", "known_error": "In our tests on over 100 crystals, our DFT code's and VASP's mean charges of an element differed by 0.01 e in the median, and by about 0.3 e at most, in perchlorates, where our DFT code's match a calculation with all the electrons."}, "notes": ["Sites are numbered by element in the order of the structure's list, and are given only where an element's atoms differ by 0.05 e or more.", "A Bader charge is not an oxidation state: in a salt it's usually smaller, and in an alloy it also counts how the atoms share the space.", "Our own script averages the atoms' charges, and gives any maximum of the density on a bond between two like atoms of a non-metal or metalloid to those atoms.", "The remaining notes are on the crystal's structure and ground state.", "The gap of a halide in r²SCAN is typically 25 to 35% too narrow, by our tests."], "values": {"mean_charges_e": {"La": 1.92, "C": -1.34, "Cl": -0.77}, "charges_of_unlike_sites_e": {"Cl1": -0.77, "Cl2": -0.79, "Cl3": -0.78, "Cl4": -0.79, "Cl5": -0.77, "Cl6": -0.76, "Cl7": -0.75, "Cl8": -0.79, "Cl9": -0.74, "Cl10": -0.77}, "mean_basin_volumes_Å3": {"La": 21.6, "C": 14.8, "Cl": 28.9}}, "structure": {"cell": {"a": 8.697, "b": 8.742, "c": 12.035, "alpha": 84.74, "beta": 85.6, "gamma": 61.34}, "sites": [["La", "2i", 0.1039, 0.2025, 0.5064], ["La", "2i", 0.1275, 0.7678, 0.7708], ["La", "2i", 0.2058, 0.1818, 0.9934], ["La", "2i", 0.2333, 0.4201, 0.2423], ["La", "2i", 0.3908, 0.9006, 0.283], ["C", "2i", 0.1442, 0.1951, 0.3115], ["C", "2i", 0.1734, 0.1855, 0.1898], ["Cl", "1a", 0, 0, 0], ["Cl", "1f", 0.5, 0, 0.5], ["Cl", "2i", 0.0809, 0.8378, 0.27], ["Cl", "2i", 0.1583, 0.3731, 0.7579], ["Cl", "2i", 0.1742, 0.5519, 0.0053], ["Cl", "2i", 0.2154, 0.8301, 0.5322], ["Cl", "2i", 0.2194, 0.4601, 0.4783], ["Cl", "2i", 0.3924, 0.9159, 0.7765], ["Cl", "2i", 0.4585, 0.8244, 0.0517], ["Cl", "2i", 0.4874, 0.4865, 0.7307]], "relaxed_in": "r²SCAN", "starting_structure": "a measured one from the Crystallography Open Database"}, "ground_state": {"method": "r²SCAN", "program": "our DFT code", "energy_above_hull_meV_per_atom": 0, "magnetic_order": "none"}, "run_times": {"this_property": ["Our DFT code, r²SCAN single point with Bader charges (32 atoms, 75 k-points): 61 s on 16 vCPUs (AMD EPYC)."]}}